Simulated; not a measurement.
{"formula": "Rb2InSnBr5", "space_group": "Cmc2_1", "property": "relaxed structure and formation energy", "method": {"name": "r²SCAN+rVV10", "program": "dft"}, "notes": ["A learned potential took the relaxation's first steps, and DFT finished it. No distortion of lower symmetry was looked for, except any that an order of spins or orbitals brings, so the crystal may be unstable against one.", "The values with spin–orbit coupling rest on a further run, with no atom moved. All the others leave it out.", "The hull is built from a list of measured and predicted phases of these elements, in the same method. Most of those were relaxed by a learned potential and then loosely by DFT, which in a few left the potential's cell as it was.", "A label such as Rb1 counts that element's sites, in the structure's order.", "The formation energy is relative to bcc Rb, fcc In, grey Sn and solid Br₂.", "Our list of phases has no other structure of this formula, so none was compared.", "The gap of a halide in r²SCAN+rVV10 is typically 25 to 35% too narrow, by our tests."], "caution": "Some of these results are doubtful; see the notes after them.", "structure": {"cell": {"a": 4.442, "b": 22.558, "c": 12.775}, "sites": [["Rb", "4a", 0, 0.1187, 0], ["Rb", "4a", 0, 0.1217, 0.4267], ["In", "4a", 0, 0.4993, 0.2113], ["Sn", "4a", 0, 0.222, 0.7145], ["Br", "4a", 0, 0.09, 0.7125], ["Br", "4a", 0, 0.2856, 1.0592], ["Br", "4a", 0, 0.2872, 0.3701], ["Br", "4a", 0, 0.3511, 0.714], ["Br", "4a", 0, 0.4993, 0.9513]], "relaxed_in": "r²SCAN+rVV10", "before_relaxation": {"source": "a calculated one from the Alexandria database", "space_group": "Cmc2_1", "cell": {"a": 4.608, "b": 19.974, "c": 15.969}, "sites": [["Rb", "4a", 0, 0.079, 0], ["Rb", "4a", 0, 0.1346, 0.351], ["In", "4a", 0, 0.4528, 0.2006], ["Sn", "4a", 0, 0.234, 0.6135], ["Br", "4a", 0, 0.0906, 0.5716], ["Br", "4a", 0, 0.2523, 0.9845], ["Br", "4a", 0, 0.2887, 0.2361], ["Br", "4a", 0, 0.3808, 0.6604], ["Br", "4a", 0, 0.4954, 0.8841]]}}, "values": {"formation_energy_eV_per_atom": -1.307, "energy_above_hull_meV_per_atom": 70, "cohesive_energy_eV_per_atom": 2.99, "band_gap_eV": 1.84, "gap_is_direct": false, "least_direct_gap_eV": 1.93, "density_g_per_cm3": 4.17, "volume_Å3_per_atom": 35.55, "magnetic_order": "none", "formation_energy_with_spin_orbit_eV_per_atom": -1.3, "band_gap_with_spin_orbit_eV": 1.77, "least_direct_gap_with_spin_orbit_eV": 1.86, "dimensions_of_bonding": 3, "is_polar": true, "nearest_neighbours_Å": {"Sn–Br": 2.91, "In–Br": 3.0, "Rb–Br": 3.49}, "neighbours": {"Rb1 and Rb2": "8 Br at 3.49 to 3.84 Å", "In": "5 Br at 3.00 to 3.38 Å [distorted InBr₅ trigonal bipyramid]", "Sn": "6 Br (1 at 2.91, 3 at 2.98 and 2 at 2.99 Å) [SnBr₆ octahedron, angles 83 to 96°]", "Br1": "1 Sn at 2.98 Å, 2 In at 3.00 Å and 2 Rb at 3.72 and 3.73 Å", "Br2 and Br3": "2 Sn at 2.98 to 2.99 Å (96° apart) and 3 Rb at 3.49 to 3.84 Å", "Br4": "1 Sn at 2.91 Å, 1 In at 3.38 Å and 4 Rb (2 at 3.56 and 2 at 3.59 Å)", "Br5": "2 In at 3.07 and 3.32 Å and 4 Rb (2 at 3.53 and 2 at 3.55 Å)"}, "lowest_mixture_of_other_formulas": [{"formula": "Rb3InBr6", "space_group": "Pnma", "share_of_atoms": 0.476, "formation_energy_eV_per_atom": -1.648, "structure_is_by_analogy": true}, {"formula": "RbInBr3", "space_group": "P-3", "share_of_atoms": 0.318, "formation_energy_eV_per_atom": -1.4, "structure_is_by_analogy": true}, {"formula": "RbSn2Br5", "space_group": "I4/mcm", "share_of_atoms": 0.127, "formation_energy_eV_per_atom": -1.161, "structure_is_from": "the Materials Project"}, {"formula": "Sn", "share_of_atoms": 0.079}], "energy_above_that_mixture_meV_per_atom": 70}, "notes_on_the_results": {"notes": ["The crystal's relaxation moved far from the starting structure.", "Through its 5 Br, In shares corners with 4 In (In–Br–In 96 to 179°) and 3 Sn. Through its 6 Br, Sn shares edges with 2 Sn, and corners with 3 In. That count leaves out Rb.", "No moments survive from a start with parallel spins.", "The band gap is indirect, from a point near k = (0.26, 0, 0) to Γ. The least direct gap lies at Γ. Here k is in the reciprocal axes of the conventional cell."], "on_the_method": {"known_error": "On compounds with a large volume per atom in our tests, it missed measured formation enthalpies by 0.06 eV per atom and volumes by 1.7% on average. Its competing phases and elements may have used any of our builds. Put on one zero, their energies agreed within 0.13 meV per atom in nine of ten, but about one magnetic run in fifty ended in another state."}}, "run_times": {"relaxation_and_ground_state": ["The learned potential PET-MAD, first guess at the structure, which DFT may not use (18 atoms): 17 s on 4 vCPUs (Intel Xeon).", "r²SCAN+rVV10 single point (18 atoms, 20 k-points, spin-polarised): 12 s on 16 vCPUs (Intel Xeon).", "r²SCAN+rVV10 single point (18 atoms, 10 k-points): 16 s on 4 vCPUs (Intel Xeon).", "r²SCAN+rVV10 relaxation, 3 runs (18 atoms): from 15 s (20 k-points, 4 steps) to 59 s (20 k-points, 16 steps) on 16 vCPUs (Intel Xeon), summing to 91 s.", "r²SCAN+rVV10 single point with band energies, 4 runs (18 atoms, 20 k-points): from 15 s (bands at 10 k-points) to 46 s (bands at 27 k-points) on 16 vCPUs, summing to 1.8 min.", "r²SCAN+rVV10+SOC single point with band energies (18 atoms, 10 k-points, bands at 9 k-points): 68 s on 16 vCPUs (Intel Xeon).", "Together these used 77 vCPU-minutes."]}}